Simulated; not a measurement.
{"series": "Capture at the (-1/-2) level of defects on a site of Ga in zinc-blende GaP", "what_changes": "the atom that is put in", "about": "These values are gathered from the members' own records, and the series may have further members that aren't given here. A pair of members is compared in the methods that have both. The methods disagree on it if two put it in opposite orders, each by more than any stated margin, and it's otherwise too close to tell if one is within that margin. Signs are counted likewise. A percentage is null where the mean size is within the margin. Agreement between methods doesn't show that they're right.", "quantities": [{"quantity": "the level above the valence band, in eV", "methods_and_checks": ["DFT, in supercells of 120 to 224 sites, with the screened hybrid HSE06, r²SCAN with 1/ε∞ of exact exchange (DD-r²SCAN), the middle-range hybrid HISS and plain r²SCAN. Each has its own band edges and its own curves, along the line between the two charges' minima. A small v is a vacancy. HSE06's levels passed their lab check, missing 55 measured ones, mostly in Si, Ge and GaN, by 0.13 eV on average (10% of the gap), while HISS's and r²SCAN's failed it. HSE06's differences within a host missed by 0.14 eV, nearly their own mean size, its only three in oxides were about 0.4 eV too shallow, and no gate oxide or silicon nitride was checked."], "members": [{"member": "v_Ga", "note": "Its own record has further notes.", "HSE06": 0.82, "DD-r²SCAN": 0.89, "HISS": 1.08, "r²SCAN": 0.64}, {"member": "Li_Ga", "HSE06": 0.43, "DD-r²SCAN": 0.5, "HISS": 0.61, "r²SCAN": 0.33}, {"member": "Cr_Ga", "HSE06": 1.95, "DD-r²SCAN": 1.94, "HISS": 2.29, "r²SCAN": 1.61}, {"member": "Ni_Ga", "HSE06": 1.63, "HISS": 1.86, "r²SCAN": 1.32}, {"member": "Cu_Ga", "HSE06": 0.81, "HISS": 0.94, "r²SCAN": 0.66}, {"member": "Ru_Ga", "note": "Its own record has further notes.", "HSE06": 1.85, "DD-r²SCAN": 1.86, "HISS": 2.02}, {"member": "Rh_Ga", "HSE06": 1.79, "DD-r²SCAN": 1.83, "HISS": 2.06, "r²SCAN": 1.51}, {"member": "Pd_Ga", "note": "Its own record has further notes.", "HSE06": 1.42, "DD-r²SCAN": 1.47, "HISS": 1.62}, {"member": "Ag_Ga", "HSE06": 0.84, "HISS": 0.97, "r²SCAN": 0.69}, {"member": "Os_Ga", "note": "Its own record has further notes.", "HSE06": 1.97, "DD-r²SCAN": 1.98, "r²SCAN": 1.69}, {"member": "Ir_Ga", "note": "Its own record has further notes.", "HSE06": 1.85, "DD-r²SCAN": 1.87, "r²SCAN": 1.55}, {"member": "Pt_Ga", "note": "Its own record has further notes.", "HSE06": 1.51, "DD-r²SCAN": 1.48, "HISS": 1.68, "r²SCAN": 1.23}, {"member": "Au_Ga", "HSE06": 1.02, "DD-r²SCAN": 1.07, "HISS": 1.18, "r²SCAN": 0.84}]}, {"quantity": "the mean of the two charges' relaxation energies, in eV", "methods_and_checks": ["DFT, in supercells of 120 to 224 sites, with the screened hybrid HSE06, r²SCAN with 1/ε∞ of exact exchange (DD-r²SCAN), the middle-range hybrid HISS and plain r²SCAN. Each has its own band edges and its own curves, along the line between the two charges' minima. A small v is a vacancy. These missed their lab check: 20 in HSE06, mostly in GaN, were too large by 0.17 eV on average (53% of their mean), as an offset and not a factor, though changes within a host were good to 28%."], "members": [{"member": "v_Ga", "note": "Its own record has further notes.", "HSE06": 0.21, "DD-r²SCAN": 0.21, "HISS": 0.32}, {"member": "Li_Ga", "note": "HSE06's, DD-r²SCAN's and HISS's rest on an extended curve.", "HISS": 0.33, "r²SCAN": 0.06}, {"member": "Cr_Ga", "HSE06": 0.13, "DD-r²SCAN": 0.12, "HISS": 0.13}, {"member": "Ni_Ga", "HSE06": 0.17, "DD-r²SCAN": 0.17, "HISS": 0.17, "r²SCAN": 0.16}, {"member": "Cu_Ga", "HSE06": 0.14, "DD-r²SCAN": 0.13}, {"member": "Ru_Ga", "note": "Its own record has further notes.", "DD-r²SCAN": 0.17}, {"member": "Rh_Ga", "HSE06": 0.2, "HISS": 0.2}, {"member": "Pd_Ga", "note": "Its own record has further notes.", "DD-r²SCAN": 0.17, "r²SCAN": 0.16}, {"member": "Ag_Ga", "HSE06": 0.14, "DD-r²SCAN": 0.13, "HISS": 0.16}, {"member": "Os_Ga", "note": "Its own record has further notes.", "HSE06": 0.16, "HISS": 0.17, "r²SCAN": 0.14}, {"member": "Ir_Ga", "note": "Its own record has further notes.", "HSE06": 0.21, "DD-r²SCAN": 0.2, "HISS": 0.22}, {"member": "Pt_Ga", "note": "Its own record has further notes.", "HSE06": 0.26, "DD-r²SCAN": 0.25, "HISS": 0.29, "r²SCAN": 0.22}, {"member": "Au_Ga", "DD-r²SCAN": 0.14, "HISS": 0.16, "r²SCAN": 0.13}]}, {"quantity": "the classical barrier to capturing an electron, in eV, where the level is in the gap and the curves give one under 2.5", "methods_and_checks": ["DFT, in supercells of 120 to 224 sites, with the screened hybrid HSE06, r²SCAN with 1/ε∞ of exact exchange (DD-r²SCAN), the middle-range hybrid HISS and plain r²SCAN. Each has its own band edges and its own curves, along the line between the two charges' minima. A small v is a vacancy. These missed their lab check: half of 16 in HSE06 were 0.12 to 2.3 eV where the measured activation energy is under 0.09, so a high one doesn't show that the real capture is slow."], "members": [{"member": "v_Ga", "note": "Its own record has further notes. HSE06's is 1.6 to over 2.5, by where the extension begins. HISS's rests on an extended curve. In HSE06 the range of the electron's barrier includes an extension from a point at which two orbitals seem to mix, which tends to be too high."}, {"member": "Li_Ga", "note": "HSE06's and DD-r²SCAN's rest on an extended curve."}, {"member": "Cr_Ga", "HSE06": 0.06, "HISS": 0.03, "r²SCAN": 0.04}, {"member": "Ni_Ga", "note": "r²SCAN's rests on an extended curve."}, {"member": "Cu_Ga", "note": "HSE06's is over 2.5."}, {"member": "Ru_Ga", "note": "Its own record has further notes.", "HSE06": 0.09, "HISS": 0.17, "r²SCAN": 0.02}, {"member": "Rh_Ga", "note": "HSE06's, DD-r²SCAN's, HISS's and r²SCAN's rest on an extended curve.", "r²SCAN": 0.04}, {"member": "Pd_Ga", "note": "Its own record has further notes. HSE06's, DD-r²SCAN's, HISS's and r²SCAN's rest on an extended curve."}, {"member": "Ag_Ga", "note": "HSE06's is over 2.5."}, {"member": "Os_Ga", "note": "Its own record has further notes.", "HSE06": 0.04, "HISS": 0.06, "r²SCAN": 0.0}, {"member": "Ir_Ga", "note": "Its own record has further notes. HSE06's, DD-r²SCAN's, HISS's and r²SCAN's rest on an extended curve.", "HSE06": 0.06, "HISS": 0.05, "r²SCAN": 0.02}, {"member": "Pt_Ga", "note": "Its own record has further notes."}, {"member": "Au_Ga", "note": "HSE06's is over 2.5.", "r²SCAN": 1.9}]}, {"quantity": "the classical barrier to capturing a hole, in eV, where the level is in the gap and the curves give one under 2.5", "methods_and_checks": ["DFT, in supercells of 120 to 224 sites, with the screened hybrid HSE06, r²SCAN with 1/ε∞ of exact exchange (DD-r²SCAN), the middle-range hybrid HISS and plain r²SCAN. Each has its own band edges and its own curves, along the line between the two charges' minima. A small v is a vacancy. These missed their lab check: half of 16 in HSE06 were 0.12 to 2.3 eV where the measured activation energy is under 0.09, so a high one doesn't show that the real capture is slow."], "members": [{"member": "v_Ga", "note": "Its own record has further notes. HSE06's and r²SCAN's rest on an extended curve."}, {"member": "Li_Ga", "note": "HSE06's, HISS's and r²SCAN's rest on an extended curve."}, {"member": "Cr_Ga", "note": "HSE06's is over 2.5."}, {"member": "Ni_Ga", "note": "HSE06's is over 2.5. r²SCAN's rests on an extended curve."}, {"member": "Cu_Ga", "note": "HSE06's, DD-r²SCAN's, HISS's and r²SCAN's rest on an extended curve."}, {"member": "Ru_Ga", "note": "Its own record has further notes. HSE06's is over 2.5."}, {"member": "Rh_Ga", "note": "HSE06's is over 2.5."}, {"member": "Pd_Ga", "note": "Its own record has further notes. HSE06's, DD-r²SCAN's and r²SCAN's rest on an extended curve."}, {"member": "Ag_Ga", "note": "HSE06's, DD-r²SCAN's, HISS's and r²SCAN's rest on an extended curve."}, {"member": "Os_Ga", "note": "Its own record has further notes. HSE06's is over 2.5."}, {"member": "Ir_Ga", "note": "Its own record has further notes. HSE06's is over 2.5."}, {"member": "Pt_Ga", "note": "Its own record has further notes. HSE06's is not found, as the level stops moving."}, {"member": "Au_Ga", "note": "HSE06's, DD-r²SCAN's, HISS's and r²SCAN's rest on an extended curve."}]}]}